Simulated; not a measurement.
{"formula": "Sc5NS4", "space_group": "I4/m", "property": "electric field gradients and quadrupole couplings", "method": {"name": "r²SCAN", "program": "dft", "known_error": "In our tests on 74 crystals, 83 quadrupole couplings of various elements lay typically 10% from the measured ones, and within 25% four times in five, though small ones can be far off."}, "notes": ["The gradients are for atoms at rest. Vzz is the tensor's principal value of largest size. A coupling is the size of eQVzz/h, for the isotope's tabulated quadrupole moment Q (Stone, IAEA, INDC(NDS)-0833, 2021). A site's number counts its element's sites in the structure's order."], "caution": "Some of these results are doubtful; see the notes after them.", "structure": {"cell": {"a": 8.046, "c": 5.105}, "sites": [["Sc", "2a", 0, 0, 0], ["Sc", "8h", 0.238, 0.4103, 0], ["N", "2b", 0, 0, 0.5], ["S", "8h", 0.094, 0.6967, 0]], "relaxed_in": "r²SCAN", "starting_structure": "a calculated one from the Alexandria database"}, "values": {"sites": {"Sc1": {"Vzz_1e21_V_per_m2": 0.81, "asymmetry": 0.0, "Vzz_axis": "along c (towards a neighbouring N)", "isotope": "45Sc", "quadrupole_coupling_size_MHz": 4.29, "highest_NQR_line_MHz": 0.919}, "Sc2": {"Vzz_1e21_V_per_m2": -1.16, "asymmetry": 0.33, "Vzz_axis": "at right angles to c (towards a neighbouring N)", "isotope": "45Sc", "quadrupole_coupling_size_MHz": 6.2, "highest_NQR_line_MHz": 1.31}, "N": {"Vzz_1e21_V_per_m2": 2.66, "asymmetry": 0.0, "isotope": "14N", "quadrupole_coupling_size_MHz": 1.32, "highest_NQR_line_MHz": 0.987}, "S": {"Vzz_1e21_V_per_m2": 1.16, "asymmetry": 0.55, "isotope": "33S", "quadrupole_coupling_size_MHz": 1.95, "highest_NQR_line_MHz": 1.02}}}, "ground_state": {"method": "r²SCAN", "program": "dft", "energy_above_hull_meV_per_atom": 80, "magnetic_order": "none"}, "notes_on_the_results": {"notes": ["At N and S, a coarser mesh of k-points may change the gradient by up to a quarter, or by 0.04 × 10²¹ V/m² where it is small."]}, "run_times": {"this_property": ["r²SCAN single point with electric field gradients, 2 runs (10 atoms): 8 s (1,215 k-points) and 17 s (2,592 k-points) on 16 vCPUs (AMD EPYC)."]}}